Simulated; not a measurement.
{"formula": "Na2PbHf3O8", "space_group": "R3m", "property": "refractive index and optical absorption", "method": {"name": "r²SCAN with spin–orbit coupling, by independent particles, with the shift that would give HSE06's gap without the coupling, and without excitons, local fields or phonons", "program": "dft", "known_error": "In our tests it missed 15 measured gaps of compounds of Tl, Pb or Bi by 0.4 eV on average, mostly too low, and eight refractive indices were 4% too high."}, "notes": ["Each transition is smeared by 0.1 eV, which limits how well an onset is placed.", "The remaining notes are on the crystal's structure and ground state.", "The gap in r²SCAN is typically 20 to 30% too narrow, by our tests.", "With spin–orbit coupling a gap in r²SCAN is usually too narrow, so it needn't be nearer the real one than the gap without."], "values": {"refractive_index_at_long_wavelengths": 1.95, "electronic_permittivity": 3.79, "refractive_index_at_589_nm": 1.99, "refractive_index_at_589_nm_by_polarisation": {"across c": 2.03, "along c": 1.91}, "birefringence_at_long_wavelengths": 0.111, "birefringence_at_589_nm": 0.119, "abbe_number": 29, "onset_of_direct_absorption_at_1_per_μm_eV": 4.6, "onset_above_band_gap_eV": 0.18, "onset_of_direct_absorption_at_10_per_μm_eV": 4.69, "direct_absorption_at_589_nm_per_μm": 0, "efficiency_of_an_ideal_solar_cell_0.5_μm_thick_by_direct_absorption_percent": 0.0}, "structure": {"cell": {"a": 6.437, "c": 17.432}, "sites": [["Na", "3a", 0, 0, 0], ["Na", "3a", 0, 0, 0.3799], ["Pb", "3a", 0, 0, 0.6211], ["Hf", "9b", 0.169, 0.831, 0.8314], ["O", "3a", 0, 0, 0.2304], ["O", "3a", 0, 0, 0.7755], ["O", "9b", 0.1489, 0.8511, 0.1043], ["O", "9b", 0.1827, 0.8173, 0.5631]], "relaxed_in": "r²SCAN", "starting_structure": "a calculated one from the Alexandria database"}, "ground_state": {"method": "r²SCAN", "program": "dft", "energy_above_hull_meV_per_atom": 85, "magnetic_order": "none"}, "notes_on_the_results": {"notes": ["Every transition is moved up by 0.85 eV, which without the coupling would make the least direct gap 4.91 eV, as in HSE06. The coupling narrows r²SCAN's least direct gap by 0.31 eV, to 3.75 eV, which the shift makes 4.60 eV. It narrows r²SCAN's band gap by 0.17 eV, and the same change turns the 4.59 eV in HSE06 into 4.42 eV.", "Up to 12 eV, the mean ε₂, smoothed by 0.1 eV, has peaks of 1.7 at 5.1 eV, 5.1 at 6.8 eV and 4.9 at 7.8 eV.", "Without the coupling, by the same functional and shift, absorption would reach 1 per μm at 4.99 eV, which is 0.40 eV above its band gap of 4.59 eV; the index at 589 nm would be 1.98; the Abbe number would be 31.0; a film's efficiency would be 0.0%."]}, "run_times": {"this_property": ["r²SCAN single point (14 atoms, 4×4×4 k-mesh): 17 s on 4 vCPUs (Intel Xeon).", "HSE06 single point with band energies (14 atoms, 3×3×3 k-mesh, bands at 4 k-points): 40 s on 16 vCPUs (Intel Xeon).", "r²SCAN+SOC single point with band energies (14 atoms, 4×4×4 k-mesh, with a search for the band edges over many further k-points): 21 s on 16 vCPUs (Intel Xeon).", "r²SCAN+SOC single point with independent-particle optics (14 atoms, 108 k-points, 6,912-point k-mesh for the optics, 278 bands): 36 min on 16 vCPUs (Intel Xeon).", "r²SCAN single point with independent-particle optics (14 atoms, 108 k-points, 6,912-point k-mesh for the optics, 139 bands): 2.1 min on 16 vCPUs (AMD EPYC).", "r²SCAN single point with independent-particle optics (14 atoms, 108 k-points, 139 bands, k·p interpolation between the k-points): 95 s on 4 vCPUs (Intel Xeon).", "Together these used 11 vCPU-hours."]}}